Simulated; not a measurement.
{"formula": "Nb2Fe2BiSb", "space_group": "Pm", "property": "band gap", "method": {"name": "HSE06, without phonons or spin–orbit coupling, but for the values that name the coupling", "program": "dft", "known_error": "In our tests on eight compounds of Cr, Fe, Co or Ni without moments, HSE06's gap was always wider than the measured one, by 0.5 to 2.3 eV, about as much as it lay above plain r²SCAN's."}, "notes": ["HSE06's band edges were sought on its k-mesh, at points where the ground state's bands lie at or near their edges, and where its own levels pointed to a narrower gap. So a place that symmetry doesn't fix is usually taken from those bands, and is only rough.", "The change that spin–orbit coupling makes to the gap is from HSE06 made self-consistent with it.", "Coordinates of k are in the reciprocal axes of the conventional cell.", "The remaining notes are on the crystal's structure and ground state.", "r²SCAN puts the magnetic metals Cr, Fe and Co too low in energy beside many of their compounds, so one that has been made can seem unstable, most of all where that element is among its competing phases."], "structure": {"cell": {"a": 10.367, "b": 4.228, "c": 10.384, "beta": 109.52}, "sites": [["Nb", "1a", 0, 0, 0], ["Nb", "1a", 0.2452, 0, 0.7509], ["Nb", "1a", 0.4967, 0, 0.5037], ["Nb", "1a", 0.7462, 0, 0.2579], ["Nb", "1b", 0.1218, 0.5, 0.384], ["Nb", "1b", 0.3713, 0.5, 0.1277], ["Nb", "1b", 0.6201, 0.5, 0.876], ["Nb", "1b", 0.8742, 0.5, 0.6261], ["Fe", "1a", 0.0009, 0, 0.7515], ["Fe", "1a", 0.2442, 0, 0.5066], ["Fe", "1a", 0.5013, 0, 0.2576], ["Fe", "1a", 0.7464, 0, 0.0021], ["Fe", "1b", 0.124, 0.5, 0.1226], ["Fe", "1b", 0.3686, 0.5, 0.8741], ["Fe", "1b", 0.6169, 0.5, 0.624], ["Fe", "1b", 0.8726, 0.5, 0.3848], ["Bi", "1a", 0.2465, 0, 0.2547], ["Bi", "1a", 0.4966, 0, 0.0032], ["Bi", "1a", 0.7477, 0, 0.752], ["Bi", "1b", 0.8732, 0.5, 0.1294], ["Sb", "1a", 0.9965, 0, 0.5037], ["Sb", "1b", 0.1227, 0.5, 0.876], ["Sb", "1b", 0.3714, 0.5, 0.6283], ["Sb", "1b", 0.6211, 0.5, 0.3794]], "relaxed_in": "r²SCAN", "starting_structure": "a calculated one from the Open Quantum Materials Database"}, "values": {"band_gap_eV": 1.3, "gap_type": "indirect", "valence_top_at": "zone-boundary point k = (0.5, 0, −0.5)", "conduction_bottom_at": "zone-boundary point k = (0, 0.5, 0)", "least_direct_gap_eV": 1.63, "least_direct_gap_at": "near k = (0.09, 0.5, −0.09)", "band_gap_with_spin_orbit_eV": 1.31, "least_direct_gap_with_spin_orbit_eV": 1.59}, "ground_state": {"method": "r²SCAN", "program": "dft", "energy_above_hull_meV_per_atom": 141, "band_gap_eV": 0.77, "band_gap_with_spin_orbit_eV": 0.76, "magnetic_order": "none"}, "run_times": {"this_property": ["HSE06 single point with band energies (24 atoms, 48 k-points, bands at 6 k-points): 2.1 min on 32 vCPUs (Intel Xeon).", "HSE06 single point with band energies (24 atoms, 12 k-points, bands at 2 k-points): 2.2 min on 16 vCPUs (Intel Xeon).", "HSE06+SOC single point with band energies (24 atoms, 12 k-points, bands at 2 k-points): 8.4 min on 32 vCPUs (Intel Xeon).", "Together these used 6.2 vCPU-hours."]}}